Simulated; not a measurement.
{"formula": "Ti5CoSb2", "space_group": "I4/mcm", "property": "plasma frequency and Fermi velocity", "method": {"name": "r²SCAN", "program": "The DFT code and BoltzTraP2 26.3.1", "known_error": "In our tests on 28 metals, its plasma frequencies missed the measured ones by 13% in the median and were mostly too high, most of all in the magnets Fe and FeSn, at 1.7 and 2.6 times the measured."}, "notes": ["BoltzTraP2 interpolated the bands from 513 irreducible k-points. The sums over the Fermi surface are at 300 K, without spin–orbit coupling. The plasma frequency is Drude's, unscreened. All electrons are taken to have one mean free path λ, which isn't calculated. Correlations that make electrons heavier are left out.", "These are the figures of the magnetic order that is given, and can change much with that order.", "The remaining notes are on the crystal's structure and ground state.", "r²SCAN puts the magnetic metals Cr, Fe and Co too low in energy beside many of their compounds, so one that has been made can seem unstable, most of all where that element is among its competing phases.", "r²SCAN can give a metal moments that are too large, or that the real one lacks, and can choose the wrong order."], "structure": {"cell": {"a": 10.383, "c": 5.136}, "sites": [["Ti", "4b", 0, 0.5, 0.25], ["Ti", "16k", 0.0698, 0.2019, 0], ["Co", "4a", 0, 0, 0.25], ["Sb", "8h", 0.164, 0.664, 0]], "relaxed_in": "r²SCAN", "starting_structure": "a calculated one from the Materials Project"}, "values": {"plasma_frequency_eV": 2.15, "rms_fermi_velocity_1e5_m_per_s": 1.82, "resistivity_times_mean_free_path_1e-16_ohm_m2": 21.1, "lowest_plasma_frequency_eV": 1.89, "highest_plasma_frequency_eV": 2.6, "resistivity_times_mean_free_path_along_best_axis_1e-16_ohm_m2": 14.9, "resistivity_times_mean_free_path_along_worst_axis_1e-16_ohm_m2": 26.7, "spin_polarisation_of_current_percent": 7}, "ground_state": {"method": "r²SCAN", "program": "dft", "energy_above_hull_meV_per_atom": 40, "magnetic_order": "ferromagnetic"}, "notes_on_the_results": {"notes": ["The plasma frequency is 1.89 eV in the ab plane and 2.60 along c, with a root mean square of 2.15.", "The resistivity times λ is 26.7 × 10⁻¹⁶ Ω m² in the ab plane and 14.9 along c, with a harmonic mean of 21.1.", "The mean plasma frequency is 1.58 eV for the majority spin and 1.46 eV for the minority spin, which add in squares. In these sums the two spins have 0.46 and 0.46 states per eV and atom, with root-mean-square velocities of 1.88 and 1.75 × 10⁵ m/s. With one relaxation time, the current's spin polarisation is 7%, in favour of the majority spin."]}, "run_times": {"this_property": ["r²SCAN single point with band energies, 8 runs (16 atoms, 320 k-points, spin-polarised): from 29 s (bands at 256 k-points) to 2.1 min (bands at 320 k-points) on 16 vCPUs, summing to 10 min.", "BoltzTraP2, band interpolation and Boltzmann transport, 4 runs (16 atoms, 23 bands): from 4 s (42 irreducible k-points) to 6 s (513 irreducible k-points) on 4 vCPUs (AMD EPYC), summing to 18 s.", "Together these used 2.8 vCPU-hours."]}}